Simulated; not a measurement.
{"material": "amorphous SiO₂/largely crystalline HfO₂ with an oxide layer of 75% Nb and 25% Y", "family": "dipole layers between amorphous silica and largely crystalline hafnia", "design": {"dopant": "Y", "codopant": "Nb", "share": 75}, "added_cations_1e14_per_cm2": {"Nb": 5.44, "Y": 1.81}, "method": "Learned potentials made this structure. NEP89 quenched the two films, and PET-MAD relaxed them, and then, with every mass set to 25 u, melted the middle of the stack at 5000 K, held it at 3200 K for 4.5 ps, cooled it to 1400 K in 9 ps and then to 100 K, and relaxed it. r²SCAN at 500 eV (PAW, Γ point, dipole correction) then relaxed it for up to 12 steps, towards 0.12 eV/Å. Atoms tagged 0 stayed where the potentials put them, and those tagged 2 moved as one body. The undoped stacks' and crystalline oxides' values were calculated beforehand in the DFT code, with the same PAW files. A threshold shift is the vacuum step of a blank, which is the same stack with a layer of HfO₂, less this stack's.", "check_against_measurements": "This method missed its check: for six elements, differences between mean shifts were 0.32 V off, where 0.25 was allowed and predicting no change gives 0.44. That supports a large change's direction, and not its size. The other quantities are unchecked. No measured shift was compared for Nb. Measured with Y alone, in other stacks: −0.14 V for 0.1 nm of its oxide, and −0.22 V for 0.7 nm (Zheng et al., IEEE Transactions on Electron Devices, 2022).", "limits": "There is no silicon channel, gate metal or fixed charge, and the layer was put at the interface by hand. The potentials have no explicit long-range electrostatics. PET-MAD's energies favour large dipoles more than r²SCAN's do, so it probably exaggerates differences between layers. The slab's free faces can set its gap. The melt's height is fixed by an assumed volume for each oxide, which the added thickness mostly repeats.", "note": "This is one small glass. Its step scatters from glass to glass by 0.6 to 1.2 V, depending on the layer, so only the mean of many is a prediction. A state's shares are as the DFT code divides it among the atoms, and another division would give other shares.", "zero_of_the_shifts": "The blank only adds HfO₂ to HfO₂, which should shift nothing, yet its vacuum step lies 0.26 ± 0.05 V from that of the stack with no layer, for an unknown cause. So the zero of these shifts is unsure by about that much, and those from the blank were mostly more negative than the measured ones. This layer's mean shift is negative from the blank and positive from the stack with no layer, so the calculation doesn't show which way it moves a threshold.", "threshold_shift_of_all_cells_V": {"mean": -0.268, "standard_error": 0.062, "cells": 126, "mean_from_the_stack_with_no_layer": 0.007}, "r2SCAN": {"vacuum_step_hafnia_less_silica_eV": -1.12, "slab_gap_eV": 3.068, "highest_filled_state_shares": {"O": 0.95, "Si": 0.0, "Hf": 0.04, "Nb": 0.0, "Y": 0.01}, "lowest_empty_state_shares": {"O": 0.34, "Si": 0.02, "Hf": 0.02, "Nb": 0.62, "Y": 0.0}, "threshold_shift_V": 0.03, "largest_force_left_eV_per_angstrom": 0.119, "dopants": {"Nb": {"effective_coordination_number": 4.24, "oxygen_bond_angstrom": 1.897, "share_of_its_oxygens_on_Si": 0.32, "share_of_its_oxygens_on_Hf": 0.52}, "Y": {"effective_coordination_number": 5.81, "oxygen_bond_angstrom": 2.297, "share_of_its_oxygens_on_Si": 0.09, "share_of_its_oxygens_on_Hf": 0.82}}, "Si_O_Si_bridges": 42, "oxygens_on_one_Si": 12, "O_O_bonds": 0}, "structure_from_the_learned_potentials": {"cell_angstrom": [10.5, 10.5, 30.0], "elements": "O O O Si O O Si Si O O O O O O Si O O Si Si O O O Si O O Si Si Si Si O O O Si Si O O O O O O O O O Si O Si O O O O O O Si Si Si O Si O Si O Si O O Si O Si Si O O O O O O O Hf Hf O O O Hf O O O Hf O Hf Hf O O O O Hf O Hf O O Hf O Hf O Hf O O Hf O Hf O O O O O O Hf O O O O Hf Hf Hf O O O O O Hf O Hf O O O Hf Hf Hf O O Hf O Hf O O O O O Nb O Y Nb O O Nb O O Nb O O O O O O O Y Nb O O O O Nb O O", "tags": "01010100010011000111100111110000001010000111001100110011100000001111001121211112211112222111111121111222212212222111221122211112121121122122112111111111111111111111111111", "positions_angstrom": [[1.491, 1.993, 8.929], [2.253, 4.137, 10.311], [9.067, 2.102, 5.423], [0.768, 8.152, 16.371], [9.126, 8.83, 7.581], [2.869, 5.818, 12.169], [10.117, 4.784, 8.305], [3.852, 3.66, 6.592], [1.049, 8.034, 7.648], [5.427, 8.568, 10.013], [8.272, 7.332, 5.58], [5.706, 0.946, 8.15], [7.447, 2.039, 10.027], [0.188, 10.254, 8.742], [5.2, 6.271, 7.207], [8.322, 10.027, 5.386], [3.523, 3.583, 8.152], [0.612, 0.905, 9.728], [2.221, 4.392, 11.903], [0.661, 4.339, 12.364], [9.909, 8.97, 12.451], [2.605, 4.09, 5.68], [10.39, 8.672, 8.583], [1.565, 0.062, 10.758], [9.54, 6.291, 11.958], [8.546, 2.09, 11.252], [6.646, 9.102, 10.904], [9.835, 4.774, 11.497], [1.323, 4.971, 6.054], [8.034, 4.657, 5.777], [4.728, 7.453, 6.201], [4.507, 6.543, 8.654], [7.152, 0.854, 8.901], [3.943, 8.838, 6.497], [3.082, 7.82, 10.55], [4.949, 4.838, 6.502], [10.096, 4.773, 9.894], [9.481, 3.463, 7.601], [6.614, 1.457, 5.704], [8.233, 0.871, 7.682], [0.058, 4.29, 5.315], [7.387, 10.082, 9.848], [3.052, 3.2, 12.626], [4.119, 7.973, 9.316], [1.112, 4.947, 7.682], [1.286, 8.006, 6.035], [9.958, 1.603, 10.596], [3.761, 2.039, 10.372], [4.82, 10.1, 6.07], [6.773, 6.34, 7.468], [8.704, 3.638, 11.753], [7.755, 7.963, 11.19], [9.26, 3.594, 5.984], [5.319, 1.043, 6.56], [2.768, 2.92, 9.396], [7.008, 2.197, 14.981], [3.946, 2.0, 11.99], [9.29, 6.03, 7.665], [9.034, 8.709, 5.956], [0.013, 8.662, 5.307], [8.076, 6.075, 6.584], [2.578, 8.879, 5.646], [1.52, 6.485, 5.557], [8.101, 0.973, 6.059], [2.187, 8.32, 12.917], [3.252, 7.361, 12.117], [9.345, 7.818, 11.431], [10.146, 7.953, 9.998], [3.565, 8.89, 8.076], [4.25, 2.17, 6.164], [0.32, 9.261, 15.248], [8.282, 1.151, 12.603], [6.862, 5.38, 23.987], [1.913, 4.128, 20.046], [4.15, 5.617, 24.087], [1.056, 8.544, 19.627], [3.532, 1.252, 18.86], [4.299, 4.116, 19.037], [4.021, 2.7, 16.769], [4.266, 1.714, 24.126], [8.174, 0.265, 24.129], [1.405, 2.636, 16.422], [9.82, 3.215, 20.213], [8.639, 7.849, 20.519], [5.938, 0.339, 20.549], [6.931, 7.307, 23.3], [1.368, 3.573, 22.518], [5.228, 7.33, 24.52], [10.448, 3.497, 24.106], [2.72, 0.178, 16.256], [0.046, 7.295, 20.948], [2.446, 2.963, 18.226], [6.727, 7.999, 19.64], [0.86, 0.649, 16.649], [8.303, 1.251, 21.578], [10.293, 4.509, 17.885], [9.524, 9.087, 23.922], [3.103, 8.546, 19.434], [3.054, 5.95, 19.525], [7.393, 7.383, 17.024], [10.096, 1.202, 20.054], [7.99, 8.065, 24.693], [8.277, 6.19, 22.156], [9.14, 5.116, 23.68], [5.657, 1.963, 22.693], [7.002, 1.849, 19.787], [2.68, 2.123, 23.044], [4.86, 5.404, 22.272], [0.876, 1.495, 18.514], [2.296, 5.029, 23.524], [2.945, 0.006, 24.286], [8.449, 9.02, 22.211], [6.352, 3.885, 22.538], [4.612, 6.62, 18.191], [3.512, 9.949, 21.949], [2.612, 6.634, 21.267], [10.223, 6.776, 24.166], [4.139, 8.944, 23.756], [9.448, 10.234, 14.05], [4.015, 10.187, 20.006], [4.597, 3.664, 24.601], [5.458, 0.024, 24.246], [7.985, 3.304, 23.585], [7.254, 4.397, 17.696], [8.889, 6.295, 19.166], [8.721, 5.788, 17.15], [6.775, 3.577, 20.656], [9.351, 1.809, 23.463], [5.144, 5.019, 16.06], [0.172, 0.359, 24.074], [0.654, 9.165, 17.68], [4.489, 0.728, 16.778], [6.794, 0.124, 22.62], [10.417, 5.06, 19.824], [2.63, 5.536, 14.762], [2.843, 7.357, 23.982], [1.653, 0.227, 22.553], [1.294, 6.585, 18.919], [1.26, 6.834, 22.775], [5.764, 8.778, 22.353], [0.356, 1.78, 22.0], [0.066, 5.068, 22.086], [0.802, 8.803, 22.889], [1.402, 10.423, 20.541], [1.803, 10.131, 12.518], [8.591, 1.394, 18.691], [0.814, 4.636, 15.824], [5.393, 3.924, 17.537], [10.328, 6.839, 16.312], [7.2, 7.157, 14.002], [6.474, 1.004, 13.765], [9.594, 9.455, 19.8], [4.671, 7.588, 12.834], [3.596, 6.27, 16.065], [6.161, 9.72, 12.334], [3.408, 0.573, 12.607], [0.677, 0.708, 13.43], [9.614, 1.038, 15.677], [5.196, 0.183, 14.922], [5.219, 9.743, 18.012], [2.31, 7.692, 16.324], [8.38, 2.589, 16.694], [5.983, 8.337, 14.078], [4.988, 7.774, 15.684], [7.528, 9.82, 14.454], [6.198, 2.056, 17.835], [5.469, 2.069, 12.51], [5.938, 7.947, 17.988], [9.108, 4.42, 15.686], [2.607, 5.007, 17.327]]}, "structure_after_r2SCAN": {"cell_angstrom": [10.5, 10.5, 30.0], "elements": "O O O Si O O Si Si O O O O O O Si O O Si Si O O O Si O O Si Si Si Si O O O Si Si O O O O O O O O O Si O Si O O O O O O Si Si Si O Si O Si O Si O O Si O Si Si O O O O O O O Hf Hf O O O Hf O O O Hf O Hf Hf O O O O Hf O Hf O O Hf O Hf O Hf O O Hf O Hf O O O O O O Hf O O O O Hf Hf Hf O O O O O Hf O Hf O O O Hf Hf Hf O O Hf O Hf O O O O O Nb O Y Nb O O Nb O O Nb O O O O O O O Y Nb O O O O Nb O O", "tags": "01010100010011000111100111110000001010000111001100110011100000001111001121211112211112222111111121111222212212222111221122211112121121122122112111111111111111111111111111", "positions_angstrom": [[1.491, 1.993, 8.929], [2.171, 4.13, 10.287], [9.067, 2.102, 5.423], [0.648, 8.148, 16.051], [9.126, 8.83, 7.581], [2.679, 5.973, 11.929], [10.117, 4.784, 8.305], [3.852, 3.66, 6.592], [1.049, 8.034, 7.648], [5.514, 8.558, 9.855], [8.272, 7.332, 5.58], [5.706, 0.946, 8.15], [7.418, 2.078, 9.976], [0.215, 10.234, 8.804], [5.2, 6.271, 7.207], [8.322, 10.027, 5.386], [3.523, 3.583, 8.152], [0.626, 0.914, 9.763], [2.177, 4.479, 11.86], [0.626, 4.319, 12.373], [9.862, 8.972, 12.341], [2.605, 4.09, 5.68], [10.39, 8.672, 8.583], [1.552, 0.139, 10.872], [9.522, 6.278, 11.95], [8.515, 2.11, 11.19], [6.665, 9.076, 10.822], [9.801, 4.762, 11.49], [1.323, 4.971, 6.054], [8.034, 4.657, 5.777], [4.728, 7.453, 6.201], [4.507, 6.543, 8.654], [7.152, 0.854, 8.901], [3.943, 8.838, 6.497], [3.11, 8.001, 10.506], [4.949, 4.838, 6.502], [10.07, 4.762, 9.892], [9.481, 3.463, 7.601], [6.614, 1.457, 5.704], [8.233, 0.871, 7.682], [0.058, 4.29, 5.315], [7.454, 10.101, 9.851], [3.137, 3.39, 12.585], [4.145, 7.991, 9.284], [1.112, 4.947, 7.682], [1.286, 8.006, 6.035], [9.935, 1.639, 10.555], [3.741, 2.078, 10.356], [4.82, 10.1, 6.07], [6.773, 6.34, 7.468], [8.667, 3.635, 11.743], [7.734, 7.913, 11.14], [9.26, 3.594, 5.984], [5.319, 1.043, 6.56], [2.742, 2.939, 9.385], [6.9, 2.134, 14.818], [3.951, 2.134, 11.962], [9.29, 6.03, 7.665], [9.034, 8.709, 5.956], [0.013, 8.662, 5.307], [8.076, 6.075, 6.584], [2.578, 8.879, 5.646], [1.52, 6.485, 5.557], [8.101, 0.973, 6.059], [2.242, 8.439, 12.905], [3.22, 7.463, 12.038], [9.328, 7.786, 11.373], [10.131, 7.883, 9.951], [3.565, 8.89, 8.076], [4.25, 2.17, 6.164], [0.281, 9.289, 14.926], [8.215, 1.117, 12.485], [6.528, 5.288, 23.557], [1.596, 4.11, 19.634], [3.816, 5.525, 23.657], [0.813, 8.418, 19.295], [3.268, 1.179, 18.442], [3.978, 4.056, 18.729], [3.809, 2.737, 16.446], [3.932, 1.622, 23.696], [7.84, 0.173, 23.699], [1.208, 2.638, 16.053], [9.517, 3.138, 19.728], [8.335, 7.775, 20.08], [5.587, 0.279, 20.156], [6.597, 7.215, 22.87], [1.034, 3.481, 22.088], [4.894, 7.238, 24.09], [10.113, 3.405, 23.676], [2.592, 0.222, 15.781], [-0.288, 7.15, 20.53], [2.23, 2.952, 17.869], [6.405, 7.903, 19.283], [0.727, 0.642, 16.263], [7.976, 1.179, 21.174], [9.942, 4.449, 17.419], [9.19, 8.995, 23.492], [2.927, 8.37, 18.982], [2.805, 5.929, 19.112], [7.195, 7.539, 16.682], [9.841, 1.13, 19.594], [7.656, 7.973, 24.263], [7.943, 6.098, 21.726], [8.806, 5.024, 23.25], [5.323, 1.871, 22.263], [6.72, 1.759, 19.439], [2.346, 2.031, 22.615], [4.526, 5.312, 21.842], [0.646, 1.484, 18.125], [1.962, 4.937, 23.094], [2.61, -0.086, 23.856], [8.115, 8.928, 21.782], [6.018, 3.793, 22.108], [4.49, 6.377, 17.789], [3.188, 9.837, 21.538], [2.256, 6.687, 20.817], [9.889, 6.684, 23.736], [3.805, 8.852, 23.326], [9.302, 10.265, 13.838], [3.688, 10.081, 19.6], [4.263, 3.572, 24.171], [5.124, -0.068, 23.816], [7.651, 3.212, 23.155], [7.008, 4.494, 17.246], [8.632, 6.292, 18.672], [8.478, 5.868, 16.639], [6.472, 3.516, 20.234], [9.017, 1.717, 23.033], [4.882, 4.933, 15.624], [-0.162, 0.267, 23.644], [0.518, 9.149, 17.357], [4.301, 0.771, 16.503], [6.46, 0.032, 22.191], [10.111, 5.009, 19.373], [2.369, 5.534, 14.381], [2.509, 7.265, 23.552], [1.319, 0.135, 22.123], [1.014, 6.515, 18.486], [0.925, 6.742, 22.345], [5.43, 8.686, 21.923], [0.029, 1.683, 21.549], [-0.272, 4.957, 21.647], [0.467, 8.711, 22.459], [1.217, 10.337, 20.083], [1.813, 10.278, 12.651], [8.287, 1.255, 18.321], [0.564, 4.595, 15.374], [5.152, 4.012, 17.227], [10.158, 6.874, 15.911], [7.144, 7.0, 13.961], [6.362, 0.942, 13.616], [9.374, 9.357, 19.418], [4.683, 7.485, 12.704], [3.373, 6.194, 15.697], [6.091, 9.685, 12.211], [3.374, 0.776, 12.683], [0.567, 0.859, 13.4], [9.399, 1.003, 15.481], [5.12, 0.095, 14.737], [4.971, 9.705, 17.678], [2.184, 7.68, 16.018], [8.279, 2.677, 16.478], [5.976, 8.238, 13.971], [4.822, 7.722, 15.473], [7.452, 9.712, 14.296], [5.946, 2.146, 17.54], [5.5, 2.126, 12.371], [5.658, 7.902, 17.6], [8.884, 4.47, 15.217], [2.37, 5.002, 16.945]]}, "run_times": ["melt and quench of 2 cells with the learned potential PET-MAD, 64 runs (170 atoms): 3,307 to 7,091 s each on 4 vCPUs (AMD EPYC, Intel Xeon).", "r²SCAN relaxation, 127 runs (170 atoms): 112 to 1,051 s each on 16 vCPUs (AMD EPYC, Intel Xeon).", "HSE06 single point, 4 runs (170 atoms): 429 to 949 s each on 16 vCPUs (AMD EPYC, Intel Xeon)."]}